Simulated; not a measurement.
{"property": "hyperfine couplings of a paramagnetic defect, as ESR and ENDOR would see them", "host": "Hf₀.₅Zr₀.₅O₂ in hafnia's polar orthorhombic form, with Hf and Zr in alternate (001) planes", "formula": "HfZrO4", "defect": "Sr on a site of Hf next to an interstitial H", "symbol": "Sr_Hf–H_i", "charge": 0, "spin_S": "1/2", "method": "Every coupling is calculated by DFT, and not measured, in the plane-wave PAW program VASP 6.6.1 (a patched build), with the tensors as in Szász, Hornos, Marsman and Gali (Phys. Rev. B 88, 075202). Each is under its method's name: the screened hybrid HSE06; DD-PBE0, an unscreened hybrid with a share of 1/ε∞ = 0.205 of exact exchange (with ε∞ from r²SCAN in our DFT code); the meta-GGA r²SCAN; or the GGA PBEsol. With less exact exchange a trapped carrier tends to spread further. The cell has 144 sites, on r²SCAN's lattice from our DFT code, with the Γ point alone, a cutoff of 400 eV and the PAW files H, Hf_sv, O, Sr_sv_GW and Zr_sv_GW. The starting structure and the spin came from an earlier search over sites, shapes and spins, in r²SCAN and HSE06 in our DFT code. HSE06 relaxed it at that spin, aiming at forces under 0.05 eV/Å. Each method was then made self-consistent at that one structure and spin, from HSE06's orbitals. The contact term includes VASP's perturbative term for the core's polarisation at O, which VASP finds with a GGA's potential in every method. It leaves out the frozen core's polarisation at Hf, Sr and Zr. No quadrupole coupling is given for Hf, as the field gradient there depends too much on the PAW file or on spin–orbit coupling. The calculation is scalar-relativistic, with no spin–orbit coupling, and so has no g shift and no orbital term. It has no vibrations either. Nuclear spins, moments and abundances are from EasySpin's table, after Stone (IAEA INDC(NDS)-0658 and 0650).", "lab_check": "For nuclei other than transition-metal guests' own, the method passed its check against 73 measured couplings of 45 centres: HSE06's median error in a coupling's size was 7%, with 65 within 30%. DD-PBE0's was 7%, r²SCAN's 10% and PBEsol's 19%. HSE06's median error in 16 measured quadrupole couplings' sizes was 8%, and 58 of 71 centres had the point group of their source's model. Signs weren't checked, and many of the measured values were read from abstracts or from others' tables. Another 8 measured centres have no finished calculation.", "known_error": "In tests in HSE06 on a few centres, the largest coupling of the atom with the most spin changed by up to 7% in a cell twice as large (5 centres, in SiC, AlN, Si₃N₄ and HfO₂), by up to 3% with a higher cutoff and finer grids (9 centres), and by under 1% when relaxed further (10). In the first two of those tests, weaker couplings changed by up to 11% and 6%. All of those were at the Γ point. For five more centres in smaller cells of InGaZnO₄, In₂O₃ and ZnO, three of them at a mean-value point, the higher cutoff and finer grids changed none by over 4%. In narrower gaps the spin reaches further, and the errors are larger: for Se⁺ in Si, in PBEsol, 512 sites on a mesh changed the nearest Si's coupling by about 20%, and a weaker one by over a factor of two. Each PAW file was tested on a few small radicals or free ions, against all-electron X2C in PySCF in the same functional, with the coupling's operator by our own code. Each isotope below has VASP's error in a for the worst test with s-like spin, and for the worst with pure p or d spin, whose a comes from polarisation alone, where there was such a test. Those errors are percentages of the all-electron HSE06 value, and a positive one lies on the side away from zero. With p or d spin, much of r²SCAN's and PBEsol's difference from HSE06 in a is this error in the core's treatment, so b and the atoms' spins compare the functionals more fairly. The field gradients weren't tested in that way. Quadrupole couplings of B, Zn, Ga, Ge and In may be somewhat off. Searching 61 defects again, with three times the random moves, found a lower state at 7 of their 183 stable charges (4%).", "definitions": "Couplings are for H = S·A·I, with the state's whole spin S, and include the sign of the isotope's magnetic moment. The isotropic part a is the contact term. The axial part b is half of the dipolar principal value of largest size, so an axial tensor has a + 2b along its axis and a − b across it. At g = 2, 28.0 MHz splits a line by 1 mT. Vzz is the electric field gradient's principal value of largest size, and η is |Vxx − Vyy|/|Vzz|. In the methods other than HSE06, b and Vzz are from the principal values whose axes lie nearest to HSE06's. An atom's spin is the net spin, in electrons, of all the space that is nearer to it than to any other atom, so a vacancy's is shared among its neighbours. The parts by angular momentum are those within its PAW sphere, which misses much of a diffuse orbital and can take in some of a neighbour's. Places are in Å from the defect's middle. They and the axes are in the Cartesian frame of the primitive cell below. A small v is a vacancy.", "notes": ["In the search this charge was never the lowest, at any Fermi level in the gap, so it would be seen only out of equilibrium, as after light or irradiation.", "A small a of Zr is rough, and wasn't used in finding the point group. The couplings were calculated with VASP's fine grid doubled. "], "structure_in_HSE06": {"in_words": "One Sr lies on a 7-fold site of Hf, with 8 O at 2.30 to 3.03 Å and 1 H at 2.81 Å. One H lies between the sites, with 1 O at 0.97 Å. Those two atoms are 2.81 Å apart.", "atoms_as_element_x_y_z_spin": ["Sr -1.38 -0.18 0.17 0.02", "H 1.38 0.18 -0.17 0.00", "O 0.72 0.77 -0.58 0.00", "O 2.48 -1.19 -1.11 0.00", "O 3.19 1.46 -0.53 0.00", "O -2.78 -1.40 1.52 0.00", "O -2.16 1.86 -0.62 0.60", "Zr 1.08 -0.36 -2.51 0.00", "O -0.66 0.77 2.28 0.00", "Hf 1.48 2.58 0.17 0.00", "O -2.96 -1.41 -1.20 0.00", "O 0.06 -1.69 1.49 0.01", "O 2.65 -1.25 1.39 0.00", "O -0.04 -1.75 -1.22 0.00", "O 1.93 1.43 1.92 0.00", "Hf 4.08 -0.27 0.14 0.00", "Hf 1.37 -2.62 0.15 0.00", "Zr 1.04 -0.26 2.73 0.00", "O -2.78 3.78 -1.10 0.36"]}, "spin_on_all_atoms_by_element": {"HSE06": {"H": 0.0, "Hf": -0.02, "O": 1.0, "Sr": 0.02, "Zr": -0.01}, "DD-PBE0": {"H": 0.0, "Hf": -0.02, "O": 1.0, "Sr": 0.02, "Zr": -0.01}, "r²SCAN": {"H": 0.0, "Hf": -0.02, "O": 1.0, "Sr": 0.02, "Zr": -0.01}, "PBEsol": {"H": 0.0, "Hf": -0.01, "O": 0.99, "Sr": 0.02, "Zr": 0.0}}, "isotopes": {"⁸⁷Sr": {"I": "9/2", "γ/2π_MHz/T": -1.851, "Q_barn": 0.305, "natural_abundance_percent": 7.0, "tests_on_radicals": {"with s-like spin": {"all_electron_a_in_HSE06_MHz": -405, "VASP's_error_percent": {"HSE06": -2, "r²SCAN": 24, "PBEsol": -1}}, "VASP's_error_in_b_in_HSE06_percent": 8}}, "¹H": {"I": "1/2", "γ/2π_MHz/T": 42.577, "natural_abundance_percent": 99.9885, "tests_on_radicals": {"with s-like spin": {"all_electron_a_in_HSE06_MHz": 1440, "VASP's_error_percent": {"HSE06": 0, "r²SCAN": 1, "PBEsol": 0}}}}, "¹⁷O": {"I": "5/2", "γ/2π_MHz/T": -5.774, "Q_barn": -0.0256, "natural_abundance_percent": 0.038, "tests_on_radicals": {"with s-like spin": {"all_electron_a_in_HSE06_MHz": -275, "VASP's_error_percent": {"HSE06": 3, "r²SCAN": 15, "PBEsol": 6}}, "with pure p spin": {"all_electron_a_in_HSE06_MHz": -58.8, "VASP's_error_percent": {"HSE06": 5, "r²SCAN": 69, "PBEsol": 19}}, "VASP's_error_in_b_in_HSE06_percent": 2}}, "¹⁷⁷Hf": {"I": "7/2", "γ/2π_MHz/T": 1.728, "Q_barn": 3.37, "natural_abundance_percent": 18.6, "tests_on_radicals": {"with pure d spin": "none", "with s-like spin": {"all_electron_a_in_HSE06_MHz": 511, "VASP's_error_percent": {"HSE06": 10, "r²SCAN": 10, "PBEsol": 12}}, "VASP's_error_in_b_in_HSE06_percent": -7}}, "⁹¹Zr": {"I": "5/2", "γ/2π_MHz/T": -3.975, "Q_barn": -0.176, "natural_abundance_percent": 11.22, "tests_on_radicals": {"with pure d spin": {"all_electron_a_in_HSE06_MHz": 241, "VASP's_error_percent": {"HSE06": 16, "r²SCAN": 58}}, "with s-like spin": {"all_electron_a_in_HSE06_MHz": -255, "VASP's_error_percent": {"HSE06": -12, "r²SCAN": -9, "PBEsol": -10}}, "VASP's_error_in_b_in_HSE06_percent": 0}}}, "about_the_shells": "No symmetry was imposed on the runs. The approximate point group has those of the crystal's operations that keep the nearby atoms within 0.07 Å (0.2 Å in a flexible network, if its bonds match), and the main spins and their couplings within 15%, in HSE06 or on a mesh if one was run. Spins and tensors are averaged over it, since the supercell and its k-point often have less symmetry than the defect. Where they split like nuclei by more than that, the group found is too low. A shell is the nuclei of one element that lie about as far from the defect's middle and whose principal values match within about 5% of the largest, by symmetry or by chance. Its values are their mean, and its place, neighbours and axis are those of one of them. Only the defect's own atoms, those with the most spin and the most strongly coupled are given, and none that lies nearly as close to the defect's image in the next cell. The values are for one frozen structure, whose spin can be gathered on fewer atoms than ESR finds. A real centre that hops or tunnels between like distortions shows their average, and one on another of the host's sites may differ.", "approximate_point_group": "C1", "shells": [{"nucleus": "⁸⁷Sr", "count": 1, "role": "the defect's own", "place_Å": "-1.38 -0.18 0.17", "from_the_nearest_atom_with_the_most_spin_Å": 2.32, "neighbours": "8 O at 2.30 to 3.03 Å and 1 H at 2.81 Å", "spin_on_each_atom": {"HSE06": 0.022, "DD-PBE0": 0.022, "r²SCAN": 0.022, "PBEsol": 0.022}, "spin_in_its_sphere_in_HSE06": {"s": 0.008, "p": 0.013, "d": 0.014, "f": 0.003}, "isotropic_a_MHz": {"HSE06": -20.1, "DD-PBE0": -19.6, "r²SCAN": -25.2, "PBEsol": -15.1}, "axial_b_MHz": {"HSE06": -7.15, "DD-PBE0": -7.15, "r²SCAN": -7.27, "PBEsol": -7.25}, "principal_values_in_HSE06_MHz": [-34.4, -12.9, -12.9], "axis_of_b_in_HSE06": "-0.37 0.84 -0.39", "quadrupole_coupling_eQVzz/h_MHz": {"HSE06": -48.3, "DD-PBE0": -48.2, "r²SCAN": -49.1, "PBEsol": -46.6}, "η_in_HSE06": 0.81}, {"nucleus": "¹H", "count": 1, "role": "the defect's own", "place_Å": "1.38 0.18 -0.17", "from_the_nearest_atom_with_the_most_spin_Å": 3.95, "neighbours": "1 O at 0.97 Å, 1 Zr at 2.42 Å, 1 Hf at 2.43 Å and 1 Sr at 2.81 Å", "spin_on_each_atom": {"HSE06": 0.0, "DD-PBE0": 0.0, "r²SCAN": 0.0, "PBEsol": 0.0}, "isotropic_a_MHz": {"HSE06": -0.04, "DD-PBE0": -0.04, "r²SCAN": -0.08, "PBEsol": -0.03}, "axial_b_MHz": {"HSE06": 0.93, "DD-PBE0": 0.92, "r²SCAN": 0.89, "PBEsol": 0.82}, "principal_values_in_HSE06_MHz": [1.82, -1.02, -0.93], "axis_of_b_in_HSE06": "0.90 -0.41 0.12"}, {"nucleus": "¹⁷O", "count": 1, "role": "the one with the most spin in HSE06", "place_Å": "-2.16 1.86 -0.62", "neighbours": "1 O at 2.08 Å, 1 Hf at 2.09 Å, 1 Zr at 2.10 Å and 1 Sr at 2.32 Å", "spin_on_each_atom": {"HSE06": 0.598, "DD-PBE0": 0.585, "r²SCAN": 0.56, "PBEsol": 0.5}, "spin_in_its_sphere_in_HSE06": {"s": 0.011, "p": 0.512}, "isotropic_a_MHz": {"HSE06": -56.6, "DD-PBE0": -52.2, "r²SCAN": -86.4, "PBEsol": -37.1}, "core's_part_of_a_in_HSE06_MHz": 83.0, "axial_b_MHz": {"HSE06": -96.7, "DD-PBE0": -94.7, "r²SCAN": -91.2, "PBEsol": -78.7}, "principal_values_in_HSE06_MHz": [-250, 40.6, 39.6], "axis_of_b_in_HSE06": "-0.18 0.97 -0.18", "quadrupole_coupling_eQVzz/h_MHz": {"HSE06": -9.97, "DD-PBE0": -9.69, "r²SCAN": -8.99, "PBEsol": -7.56}, "η_in_HSE06": 0.37}, {"nucleus": "¹⁷O", "count": 1, "place_Å": "-2.78 3.78 -1.10", "from_the_nearest_atom_with_the_most_spin_Å": 2.08, "neighbours": "1 O at 2.08 Å, 2 Zr at 2.21 to 2.31 Å and 2 Hf at 2.23 to 2.24 Å", "spin_on_each_atom": {"HSE06": 0.357, "DD-PBE0": 0.359, "r²SCAN": 0.354, "PBEsol": 0.344}, "spin_in_its_sphere_in_HSE06": {"s": 0.011, "p": 0.308}, "isotropic_a_MHz": {"HSE06": -73.8, "DD-PBE0": -69.3, "r²SCAN": -86.2, "PBEsol": -50.6}, "core's_part_of_a_in_HSE06_MHz": 50.4, "axial_b_MHz": {"HSE06": -58.9, "DD-PBE0": -59.2, "r²SCAN": -58.4, "PBEsol": -54.6}, "principal_values_in_HSE06_MHz": [-192, -15.1, -14.6], "axis_of_b_in_HSE06": "-0.31 0.93 -0.18", "quadrupole_coupling_eQVzz/h_MHz": {"HSE06": -5.38, "DD-PBE0": -5.42, "r²SCAN": -5.25, "PBEsol": -4.91}, "η_in_HSE06": 0.32}, {"nucleus": "¹⁷⁷Hf", "count": 1, "place_Å": "-3.98 2.45 0.22", "from_the_nearest_atom_with_the_most_spin_Å": 2.09, "neighbours": "7 O at 2.03 to 2.25 Å", "spin_on_each_atom": {"HSE06": -0.014, "DD-PBE0": -0.013, "r²SCAN": -0.012, "PBEsol": -0.009}, "spin_in_its_sphere_in_HSE06": {"s": -0.001, "p": -0.001, "d": -0.013}, "isotropic_a_MHz": {"HSE06": -25.7, "DD-PBE0": -24.3, "r²SCAN": -22.7, "PBEsol": -18.3}, "axial_b_MHz": {"HSE06": -0.85, "DD-PBE0": -0.83, "r²SCAN": -0.82, "PBEsol": -0.76}, "principal_values_in_HSE06_MHz": [-27.4, -25.6, -24.1]}, {"nucleus": "⁹¹Zr", "count": 1, "place_Å": "-4.24 4.81 -2.40", "from_the_nearest_atom_with_the_most_spin_Å": 4.02, "neighbours": "7 O at 2.02 to 2.29 Å", "spin_on_each_atom": {"HSE06": 0.009, "DD-PBE0": 0.009, "r²SCAN": 0.009, "PBEsol": 0.01}, "spin_in_its_sphere_in_HSE06": {"s": 0.002, "p": 0.003, "d": 0.003}, "isotropic_a_MHz": {"HSE06": -16.4, "DD-PBE0": -16.0, "r²SCAN": -14.7, "PBEsol": -11.6}, "axial_b_MHz": {"HSE06": -5.15, "DD-PBE0": -5.3, "r²SCAN": -5.53, "PBEsol": -5.91}, "principal_values_in_HSE06_MHz": [-26.7, -11.3, -11.1], "axis_of_b_in_HSE06": "0.78 -0.25 0.58", "quadrupole_coupling_eQVzz/h_MHz": {"HSE06": 24.9, "DD-PBE0": 25.0, "r²SCAN": 24.4, "PBEsol": 24.7}, "η_in_HSE06": 0.5}, {"nucleus": "⁹¹Zr", "count": 1, "place_Å": "-1.53 2.46 -2.53", "from_the_nearest_atom_with_the_most_spin_Å": 2.1, "neighbours": "7 O at 2.02 to 2.31 Å", "spin_on_each_atom": {"HSE06": -0.013, "DD-PBE0": -0.012, "r²SCAN": -0.012, "PBEsol": -0.008}, "spin_in_its_sphere_in_HSE06": {"s": -0.003, "d": -0.01}, "isotropic_a_MHz": {"HSE06": 15.6, "DD-PBE0": 14.9, "r²SCAN": 12.9, "PBEsol": 10.9}, "axial_b_MHz": {"HSE06": 0.84, "DD-PBE0": 0.8, "r²SCAN": 0.76, "PBEsol": 0.67}, "principal_values_in_HSE06_MHz": [17.3, 15.4, 14.1], "axis_of_b_in_HSE06": "0.80 -0.40 -0.45", "quadrupole_coupling_eQVzz/h_MHz": {"HSE06": -20.2, "DD-PBE0": -20.1, "r²SCAN": -19.9, "PBEsol": -19.4}, "η_in_HSE06": 0.17}, {"nucleus": "¹⁷O", "count": 1, "place_Å": "-2.13 6.42 -0.56", "from_the_nearest_atom_with_the_most_spin_Å": 4.56, "neighbours": "2 Hf at 2.04 to 2.14 Å and 1 Zr at 2.17 Å", "spin_on_each_atom": {"HSE06": 0.016, "DD-PBE0": 0.018, "r²SCAN": 0.026, "PBEsol": 0.038}, "spin_in_its_sphere_in_HSE06": {"p": 0.015}, "isotropic_a_MHz": {"HSE06": -2.92, "DD-PBE0": -2.86, "r²SCAN": -4.55, "PBEsol": -2.47}, "core's_part_of_a_in_HSE06_MHz": 2.44, "axial_b_MHz": {"HSE06": -2.99, "DD-PBE0": -3.28, "r²SCAN": -4.45, "PBEsol": -6.01}, "principal_values_in_HSE06_MHz": [-8.9, 0.12, 0.02], "axis_of_b_in_HSE06": "0.41 0.81 0.41", "quadrupole_coupling_eQVzz/h_MHz": {"HSE06": 1.57, "DD-PBE0": 1.5, "r²SCAN": 1.31, "PBEsol": 1.08}, "η_in_HSE06": 0.55}], "agreement_between_methods": {"about": "Each is against HSE06. The overlap is 1 − Σ|s − s′|/Σ(|s| + |s′|) over all atoms, and is 1 where their spins are the same. The counts and the mean are over the shells above that have a principal value of 5 MHz or more in HSE06, and the mean is of the changes' sizes, in the principal value whose axis lies nearest to that of HSE06's largest. DD-PBE0 has nearly HSE06's share of exact exchange in this host, so their agreement is little test.", "DD-PBE0": {"overlap_of_the_atoms'_spins": 0.99, "shells_with_the_same_sign_of_a": "7 of 7", "same_strongest_shell": true, "mean_change_in_the_largest_principal_value_percent": 3}, "r²SCAN": {"overlap_of_the_atoms'_spins": 0.96, "shells_with_the_same_sign_of_a": "7 of 7", "same_strongest_shell": true, "mean_change_in_the_largest_principal_value_percent": 16}, "PBEsol": {"overlap_of_the_atoms'_spins": 0.89, "shells_with_the_same_sign_of_a": "7 of 7", "same_strongest_shell": true, "mean_change_in_the_largest_principal_value_percent": 26}}, "host_crystal": {"space_group": "Pc", "primitive_cell_Å": ["0.0000 5.0511 0.0000", "-0.0077 0.0000 5.0781", "5.2654 0.0000 -0.0080"], "supercell_matrix": [[-2, 1, -1], [1, -2, -1], [-1, -2, 1]], "nearest_image_Å": 12.5}, "run_times": ["a rough start in PBEsol or PBEsol+U, an HSE06 relaxation, and the couplings in HSE06 and then in the three other methods, in VASP (145 atoms): 11,394 s on 16 vCPUs (AMD EPYC)."]}